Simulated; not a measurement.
{"formula": "Pd2P2O7", "space_group": "C2/c", "property": "dielectric response", "method": {"name": "r²SCAN perturbation theory, at 0 K", "program": "dft", "known_error": "In our tests against measurements, in r²SCAN, electronic permittivities under 5, in transition metals' compounds, were typically 10% off (4 crystals), and static ones under 20 were 4% off (85, mostly measured at room temperature)."}, "notes": ["In our tests on crystals that have gaps under 1.5 eV and no Pb or Bi, the electronic permittivity was up to 40% off.", "The indices and the reflectance, at normal incidence, hold well below the gap and above the vibrations, and the polarisability is by Clausius and Mossotti's relation. A single permittivity is a mean over directions, and the single index and the reflectance follow from the mean electronic permittivity. The principal indices are listed lowest first, and the birefringence is their spread.", "Tensors have x along a and y in the plane of a and b, and a Born tensor is that of the atom at its site's listed position, with a row for each direction of the field. An element's sites are numbered in the structure's order.", "The listed frequencies are harmonic, at Γ and transverse, with each degenerate set given once. Stability away from Γ wasn't calculated.", "The remaining notes are on the crystal's structure and ground state.", "In our tests on compounds of Rh, Ir, Pd, Pt or Au with oxygen or a halogen, the gap in r²SCAN was typically 30 to 50% narrower than HSE06's, which may itself be too wide."], "caution": "Some of these results are doubtful; see the notes after them.", "structure": {"cell": {"a": 13.193, "b": 5.321, "c": 8.016, "beta": 97.72}, "sites": [["Pd", "4a", 0, 0, 0], ["Pd", "4c", 0.25, 0.25, 0], ["P", "8f", 0.1094, 0.3758, 0.2686], ["O", "4e", 0, 0.5136, 0.25], ["O", "8f", 0.1116, 0.2509, 0.0917], ["O", "8f", 0.1129, 0.1894, 0.4113], ["O", "8f", 0.1902, 0.424, 0.788]], "relaxed_in": "r²SCAN", "starting_structure": "a calculated one from the Materials Project"}, "values": {"static_permittivity": 6.29, "electronic_permittivity": 4.4, "ionic_permittivity": 1.89, "refractive_index": 2.1, "principal_refractive_indices": [2.007, 2.05, 2.232], "birefringence": 0.225, "reflectance_below_the_gap": 0.126, "electronic_polarisability_Å3_per_formula_unit": 17.7, "static_permittivity_tensor": [[6.83, 0, -0.07], [0, 6.01, 0], [-0.07, 0, 6.04]], "electronic_permittivity_tensor": [[4.98, 0, 0.02], [0, 4.2, 0], [0.02, 0, 4.03]], "born_charges_e": [{"site": "Pd1", "mean": 1.63, "tensor": [[1.76, 0.1, 0.12], [-0.14, 1.96, 0.94], [0.03, 1.03, 1.16]]}, {"site": "Pd2", "mean": 2.03, "tensor": [[2.52, -0.48, 0.13], [-0.63, 1.53, -1.08], [0.09, -0.66, 2.04]]}, {"site": "P", "mean": 4.06, "tensor": [[3.69, 0.4, -0.86], [0.43, 4.02, -0.12], [0.63, 0.59, 4.49]]}, {"site": "O1", "mean": -1.83, "tensor": [[-2.87, 0, 0.04], [0, -1.39, 0], [-0.44, 0, -1.24]]}, {"site": "O2", "mean": -1.66, "tensor": [[-1.53, -0.35, 0.26], [-0.38, -1.3, -0.8], [0.07, -0.83, -2.14]]}, {"site": "O3", "mean": -1.57, "tensor": [[-1.21, -0.68, 0.79], [-0.53, -1.75, 0.91], [0.29, 0.8, -1.74]]}, {"site": "O4", "mean": -1.75, "tensor": [[-1.64, 1.02, -0.34], [1.1, -2.01, 0.6], [-0.83, 0.92, -1.6]]}], "infrared_active_frequencies_cm-1": [80, 106, 130, 139, 139, 159, 171, 178, 185, 199, 202, 230, 255, 286, 292, 328, 346, 383, 395, 440, 441, 459, 525, 528, 589, 596, 651, 679, 743, 879, 941, 957, 1037, 1064, 1127, 1141], "permittivity_that_each_adds": [0.01, 0.02, 0.0, 0.01, 0.01, 0.02, 0.01, 0.05, 0.07, 0.0, 0.07, 0.01, 0.07, 0.07, 0.02, 0.03, 0.02, 0.02, 0.06, 0.01, 0.01, 0.1, 0.02, 0.12, 0.15, 0.01, 0.11, 0.02, 0.03, 0.1, 0.07, 0.13, 0.18, 0.01, 0.09, 0.15], "other_optical_frequencies_cm-1": [84, 116, 119, 161, 212, 242, 264, 311, 334, 342, 398, 424, 429, 477, 517, 559, 584, 619, 651, 743, 886, 934, 966, 1080, 1133, 1175, 1180], "highest_polar_longitudinal_frequency_cm-1": 1210}, "ground_state": {"method": "r²SCAN", "program": "dft", "energy_above_hull_meV_per_atom": 0, "magnetic_order": "none"}, "notes_on_the_results": {"notes": ["The k-mesh may be coarse for the vibrations. It wasn't refined further, since a small error in their forces would change the static permittivity by under 4%.", "The least direct gap is only 1.26 eV in r²SCAN, whose gaps are usually too narrow, so the electronic permittivity and the figures that follow from it may be too large. In our tests r²SCAN's ε∞ was 7% above measurement in GaAs, but 29% in Cu₂O, whose band edge has d states.", "Of the 1.89 that the ions add to the mean permittivity, 0.18 comes from the vibration at 1037 cm⁻¹ (kinetic energy 80% O and 19% P) and 0.15 from that at 589 cm⁻¹ (69% O and 22% P). The lowest vibration that adds 0.1 or more is at 528 cm⁻¹ (78% O and 18% P), and adds 0.12. The polar vibrations' mean frequency, weighted by what each adds and taken over inverse squares, is 404 cm⁻¹. That leaves out those under 178 cm⁻¹, which together add only 0.08.", "The lowest optical vibration's kinetic energy is 74% Pd and 24% O, and the highest one's 59% O and 41% P.", "The structure's symmetry forbids piezoelectricity.", "The remaining notes are on the crystal's structure and ground state.", "Learned potentials relaxed some other structures of this formula and put them higher, and DFT didn't calculate them, so one may still be lower."]}, "run_times": {"this_property": ["r²SCAN DFPT Γ-point phonons, permittivity and Born charges with their ground state (22 atoms, 100 k-points, further k-points of its own for the field's response): 1.8 min on 16 vCPUs (AMD EPYC)."]}}